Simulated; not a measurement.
{"material": "amorphous Sb₅₈Te₄₂", "family": "infrared chalcogenide glasses", "design": {"base": "Sb", "second": "Te", "second_percent": 42, "third": null, "third_percent": 0, "fourth": null, "fourth_percent": 0}, "nominal_atomic_percent": {"Sb": 58.0, "Te": 42.0}, "method": "One cell of this glass, which learned potentials quenched from the melt and DFT then relaxed. One cell's values scatter about the glass's. The melts were cooled under a load, which was chosen to bring six trial glasses near their measured densities. So fast a quench leaves more disorder than a real glass has, and the composition may really crystallise or unmix. The cells were relaxed in r²SCAN+rVV10 at one k-point, without spin, first by VASP and then more tightly by our DFT code, which moved this cell's atoms by up to 0.93 Å. The density, the neighbours, the spectrum and HSE06's levels are our DFT code's, of the cells as it left them. The moduli, the formation energy and any dielectric constant are VASP's, of the cells as VASP had left them. A cell counts as relaxed if no force is over 0.15 eV/Å. A learned potential proposes how the ions follow a strain or a field, and directions in which it slides are pinned. That can leave one cell's modulus a fifth too high. The moduli are Voigt's averages, an upper bound. Neighbours are counted within 0.4 Å of the sum of their covalent radii but not across four-membered rings, and their means are over the atoms. The mean bond length averages each kind of bond's median. The formation energy is from the elements' crystals and molecules, whose runs had their own cutoff and k-meshes, with no correction. The electrons' responses are plain r²SCAN's. The spectrum is our DFT code's, of independent electrons on a 2×2×2 mesh, with the empty bands raised by HSE06's shift. Tauc's line is fitted where α is 100,000 to 400,000 per cm. The index is at 1550 nm, from that spectrum alone. The index leaves out the defects' absorption, below the Tauc gap or under 0.25 eV in r²SCAN. A nearly gapless cell's index can be a fifth from the others'. In plain r²SCAN this cell's gap is 0.29 eV at Γ, but 0.11 eV on the spectrum's mesh, so a gap at Γ overstates its band gap.", "check_against_measurements": {"summary": "Against measurements on chalcogenide films and glasses, this method's mean error, and its root-mean-square error in a change, were: density 3% low and 4% (32 cases, and 1 with no value); Young's modulus 14% low and 20% (32 cases); index 7% high and 11% (18 cases); dielectric constant κ 4% high and 24% (8 cases, and 2 with no value); Tauc gap 22% low and 29% (27 cases). Over amorphous materials of all sorts, they were 1% high and 2% for 50 bond lengths, and 1% high and 13% for 53 coordination numbers. Between like materials the Tauc gap did no better than predicting no change. There were too few cases to judge dielectric constant κ. No formation energy or thermal conductivity was compared. The check didn't have our DFT code's relaxation, spectra and levels, so the errors with those are untested.", "properties": {"density": {"bar": "met", "least_change_taken_as_resolved": "10%"}, "Young's modulus": {"bar": "missed, with an error in a change of 20%, against a bar of 13% and 44% for predicting no change", "least_change_taken_as_resolved": "22%"}, "refractive index": {"bar": "missed, with an error in a change of 11%, against a bar of 3.5% and 22% for predicting no change", "least_change_taken_as_resolved": "13%"}, "mean bond length": {"bar": "missed, with an error in a change of 2.7% among films, against a bar of 2% and 22% for predicting no change", "least_change_taken_as_resolved": "4%"}, "mean coordination number": {"bar": "missed, with an error in a change of 13% (15% among films), against a bar of 10% and 69% for predicting no change", "least_change_taken_as_resolved": "17%"}}, "failed": {"Tauc gap, between like materials": "an error in a change of 29%, against a bar of 9% and 24% for predicting no change"}}, "atoms_in_the_cell": {"Sb": 58, "Te": 42}, "density_g_per_cm3": 6.029, "youngs_modulus_gpa": null, "mean_coordination": 2.72, "mean_bond_length_angstrom": 2.888, "formation_energy_ev_per_atom": 0.058, "refractive_index": 5.585, "tauc_gap_ev": 0.42, "bulk_modulus_gpa": null, "shear_modulus_gpa": null, "hse06_gap_between_levels_at_gamma_ev": 0.453, "failures": ["It gave no response to a field. As VASP had left it, its gap in r²SCAN is under 0.25 eV, which is too narrow for a finite field."], "structure_from_the_learned_potential": {"cubic_cell_side_angstrom": 14.854, "positions_angstrom": {"Sb": [[0.688, 4.318, 0.025], [6.355, 9.495, 13.938], [3.563, 3.763, 9.206], [14.409, 1.834, 10.266], [8.611, 12.757, 13.375], [8.302, 6.016, 4.013], [12.751, 7.861, 14.032], [2.26, 11.001, 13.383], [7.863, 11.175, 10.245], [2.874, 12.906, 3.781], [11.049, 3.967, 8.996], [0.253, 12.239, 0.262], [10.097, 3.789, 4.021], [12.463, 7.666, 3.018], [1.408, 5.837, 11.898], [4.115, 6.17, 12.864], [8.129, 6.459, 11.566], [3.91, 6.595, 1.037], [5.783, 12.308, 13.509], [5.457, 1.377, 8.611], [8.67, 14.02, 10.14], [8.407, 0.403, 2.782], [10.736, 13.44, 6.591], [13.282, 1.958, 5.959], [13.519, 4.591, 10.457], [0.38, 12.651, 9.605], [9.178, 12.694, 1.582], [9.72, 4.712, 13.288], [11.613, 13.694, 0.415], [5.123, 12.129, 10.621], [5.582, 2.92, 5.755], [13.621, 8.745, 7.077], [14.559, 5.819, 3.748], [7.0, 9.071, 2.978], [7.365, 8.807, 5.999], [7.326, 3.848, 14.687], [2.24, 6.43, 9.215], [12.637, 7.796, 11.101], [2.86, 1.079, 14.133], [6.14, 4.296, 3.228], [2.166, 11.563, 6.632], [8.145, 0.775, 13.655], [6.04, 14.844, 11.07], [7.044, 13.324, 4.601], [1.499, 2.411, 7.613], [4.78, 9.026, 7.243], [9.93, 7.438, 14.73], [12.505, 1.615, 12.554], [13.234, 13.996, 2.826], [1.068, 7.412, 5.831], [13.598, 11.714, 11.818], [4.589, 8.804, 11.729], [5.423, 3.578, 12.488], [14.267, 2.702, 2.053], [11.276, 0.453, 4.47], [8.059, 5.868, 6.877], [1.913, 1.665, 3.194], [12.853, 11.169, 3.432]], "Te": [[9.837, 11.726, 4.464], [0.824, 6.882, 1.295], [9.657, 9.457, 1.924], [10.501, 1.515, 0.375], [12.161, 4.61, 5.827], [10.218, 6.836, 9.667], [2.019, 2.883, 11.608], [7.054, 3.983, 10.237], [2.478, 3.63, 5.156], [3.086, 0.065, 7.908], [6.838, 6.598, 0.388], [0.761, 10.698, 2.559], [9.987, 2.54, 11.286], [2.969, 13.483, 0.959], [9.059, 9.23, 12.655], [11.264, 7.966, 5.553], [8.482, 2.969, 6.655], [2.873, 9.458, 4.796], [6.374, 8.293, 9.656], [6.255, 0.522, 0.913], [6.027, 11.69, 2.472], [3.767, 9.379, 0.785], [2.05, 13.482, 11.695], [0.019, 0.98, 14.615], [4.806, 0.243, 4.15], [5.242, 5.495, 7.134], [0.646, 8.965, 12.195], [8.78, 10.67, 7.568], [3.531, 3.314, 0.881], [11.711, 13.848, 11.502], [11.467, 5.263, 1.856], [12.123, 1.084, 8.374], [8.115, 14.574, 7.343], [11.816, 10.337, 10.179], [0.783, 14.506, 4.96], [12.898, 4.624, 13.478], [14.796, 5.403, 7.907], [4.51, 6.498, 3.907], [13.695, 11.451, 6.167], [12.461, 10.664, 14.736], [1.509, 10.088, 9.038], [4.971, 11.857, 7.189]]}}, "structure_relaxed_by_dft": {"cubic_cell_side_angstrom": 15.068, "positions_angstrom": {"Sb": [[0.787, 4.318, 0.103], [6.517, 9.618, 13.934], [3.614, 3.961, 9.319], [14.753, 1.913, 10.536], [9.463, 13.075, 14.36], [8.761, 6.011, 4.498], [12.888, 8.029, 14.105], [1.882, 11.235, 13.318], [7.711, 12.009, 10.807], [2.989, 13.031, 3.374], [11.384, 3.814, 9.17], [14.864, 12.179, 0.012], [10.079, 3.43, 4.662], [12.646, 7.717, 3.202], [1.481, 5.949, 12.097], [4.267, 6.41, 12.814], [8.343, 6.56, 11.545], [3.983, 6.782, 0.815], [6.334, 12.516, 13.31], [5.344, 1.585, 8.764], [8.481, 14.77, 10.437], [8.583, 0.291, 3.205], [11.025, 13.334, 7.113], [13.548, 1.676, 6.286], [13.813, 4.643, 10.587], [0.154, 13.0, 9.462], [9.898, 13.068, 2.106], [9.954, 4.974, 13.358], [11.836, 14.365, 0.343], [4.878, 12.608, 10.787], [5.526, 3.056, 5.617], [13.971, 8.802, 7.199], [14.884, 5.986, 3.751], [6.961, 9.25, 2.832], [6.947, 8.54, 5.709], [7.523, 4.035, 14.587], [2.249, 6.586, 9.403], [12.793, 7.945, 11.123], [2.925, 1.056, 14.379], [6.436, 4.705, 3.277], [2.314, 11.977, 6.621], [8.316, 0.675, 14.223], [5.656, 0.282, 11.282], [7.119, 13.321, 4.76], [1.551, 2.59, 7.693], [4.618, 9.189, 7.347], [10.165, 7.496, 0.029], [12.926, 1.762, 12.938], [13.537, 14.15, 3.053], [1.194, 7.544, 5.827], [13.345, 11.941, 11.413], [4.759, 9.056, 11.701], [5.563, 3.777, 12.484], [14.632, 2.93, 2.276], [11.548, 0.123, 4.903], [8.002, 5.838, 7.285], [2.118, 1.794, 3.099], [13.137, 11.291, 3.48]], "Te": [[9.775, 11.517, 5.119], [0.812, 6.937, 1.303], [9.749, 9.448, 2.126], [10.591, 1.819, 0.489], [12.454, 4.295, 5.972], [10.45, 6.682, 9.603], [2.061, 3.066, 11.894], [7.295, 3.739, 10.336], [2.684, 3.733, 5.128], [2.948, 0.192, 8.044], [6.939, 6.657, 0.448], [0.625, 10.75, 2.295], [10.389, 2.639, 11.644], [3.233, 13.489, 0.557], [9.148, 9.14, 12.731], [11.646, 7.851, 5.824], [8.575, 3.005, 7.075], [2.691, 9.752, 4.839], [6.486, 8.512, 9.544], [6.53, 0.525, 1.307], [6.213, 11.918, 2.45], [3.71, 9.585, 0.411], [1.446, 13.805, 11.833], [0.165, 1.013, 0.132], [4.744, 0.015, 4.359], [5.142, 5.433, 7.146], [0.425, 9.225, 11.882], [8.624, 10.205, 7.316], [3.843, 3.172, 0.933], [11.497, 14.112, 11.451], [11.414, 5.49, 2.058], [12.384, 0.824, 8.752], [8.483, 14.615, 7.56], [11.678, 10.236, 9.925], [0.839, 14.616, 4.674], [13.282, 4.511, 13.837], [15.031, 5.589, 8.109], [4.588, 6.766, 3.789], [13.943, 11.495, 6.17], [12.427, 10.755, 14.695], [1.542, 10.544, 8.986], [5.104, 11.939, 7.242]]}}, "structure_as_vasp_had_left_it": {"cubic_cell_side_angstrom": 15.059, "positions_angstrom": {"Sb": [[0.675, 4.298, 0.248], [6.476, 9.508, 13.992], [3.278, 3.658, 9.553], [14.643, 1.737, 10.49], [8.998, 12.816, 13.584], [8.579, 6.199, 4.414], [12.901, 7.939, 14.18], [2.14, 11.121, 13.392], [8.273, 11.93, 10.295], [2.68, 13.241, 3.754], [11.331, 3.775, 9.18], [0.043, 12.255, 0.011], [10.116, 3.746, 4.345], [12.526, 7.805, 3.154], [1.434, 5.967, 12.164], [4.23, 6.308, 12.941], [8.323, 6.429, 11.56], [3.913, 6.661, 1.028], [6.069, 12.388, 13.488], [5.399, 1.684, 8.783], [8.784, 14.795, 9.851], [8.326, 0.319, 2.825], [10.673, 13.576, 6.602], [13.366, 1.886, 6.116], [13.792, 4.497, 10.59], [0.422, 12.919, 9.534], [9.361, 12.943, 1.682], [9.885, 4.874, 13.432], [11.778, 13.95, 0.528], [5.436, 12.404, 10.648], [5.636, 3.13, 5.864], [13.834, 8.932, 7.184], [14.772, 6.073, 3.818], [7.009, 9.138, 3.078], [7.649, 8.94, 6.034], [7.427, 3.93, 14.647], [2.282, 6.424, 9.441], [12.876, 7.835, 11.222], [2.925, 1.02, 14.632], [6.383, 4.612, 3.343], [2.298, 11.771, 6.608], [8.347, 0.583, 13.816], [6.153, 0.11, 11.143], [6.866, 13.357, 4.442], [1.469, 2.301, 7.695], [5.012, 9.067, 7.27], [10.081, 7.515, 14.915], [12.88, 1.555, 12.974], [13.366, 14.253, 2.942], [1.111, 7.583, 5.927], [13.626, 11.913, 11.609], [4.705, 8.919, 11.766], [5.542, 3.728, 12.448], [14.507, 3.146, 2.557], [11.336, 0.513, 4.553], [8.175, 5.915, 7.261], [1.996, 1.993, 3.383], [12.962, 11.388, 3.461]], "Te": [[9.858, 11.895, 4.384], [0.81, 7.032, 1.417], [9.675, 9.496, 1.983], [10.613, 1.475, 0.415], [12.28, 4.529, 6.03], [10.535, 6.716, 9.748], [1.92, 2.956, 12.017], [7.396, 3.822, 10.353], [2.693, 3.862, 5.478], [3.2, 0.086, 8.069], [6.893, 6.521, 0.615], [0.613, 10.931, 2.438], [10.399, 2.499, 11.649], [2.975, 13.488, 0.871], [9.165, 9.228, 12.766], [11.47, 8.06, 5.747], [8.606, 3.044, 6.95], [2.712, 9.61, 4.79], [6.58, 8.645, 9.689], [6.385, 0.258, 0.792], [5.832, 11.611, 2.391], [3.747, 9.463, 0.536], [1.986, 13.624, 11.762], [0.162, 1.137, 0.355], [4.728, 0.201, 4.154], [5.377, 5.563, 7.378], [0.578, 9.145, 12.063], [9.114, 10.834, 7.742], [3.78, 3.232, 1.107], [11.664, 14.026, 11.548], [11.404, 5.447, 2.053], [12.338, 0.893, 8.583], [8.087, 14.818, 7.043], [11.896, 10.253, 10.16], [0.758, 14.932, 5.021], [13.226, 4.413, 13.873], [15.027, 5.49, 8.132], [4.486, 6.62, 3.902], [13.756, 11.635, 6.196], [12.599, 10.733, 14.646], [1.559, 10.334, 8.975], [5.096, 11.908, 7.107]]}}, "notes_on_the_results": {"why_null": "Values of youngs_modulus_gpa, bulk_modulus_gpa and shear_modulus_gpa that aren't known to be sound are left out."}, "run_times": ["melt and quench on a learned NEP in LAMMPS, and an anneal on PET-MAD-S 1.6, 6 runs (100 atoms): 1,549 to 1,706 s each on 4 vCPUs (AMD EPYC).", "r²SCAN+rVV10 relaxation in our DFT code, 6 runs (100 atoms): 66 to 270 s each on 8 vCPUs (AMD EPYC).", "r²SCAN optical spectrum and HSE06 levels in our DFT code, 6 runs (100 atoms): 136 to 208 s each on 16 vCPUs (AMD EPYC, Intel Xeon)."]}